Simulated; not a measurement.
{"formula": "La2CuS4", "space_group": "P2_1/c", "property": "large polarons", "method": {"name": "r²SCAN, by Fröhlich's model and Feynman's solution of it, from the band masses, the Born charges and the vibrations at Γ", "program": "dft", "known_error": "In our tests on six simple semiconductors and halides, the electrons' coupling lay within 20% of the value that follows from measurements in five (listed by Devreese, arXiv:cond-mat/0004497) and was half of it in CuCl (whose measured phonon we took from memory), and holes, edges of d or f bands and compounds of Pb, Bi or Po weren't tested."}, "notes": ["Masses are in electron masses, at the polar phonons' energy from each band edge, and α is the Fröhlich coupling. The model leaves out short-range forces, which can trap a carrier whatever its α.", "Here k is in the reciprocal vectors of the cell that is given.", "The remaining notes are on the crystal's structure and ground state.", "r²SCAN puts Cu's and Ag's filled d levels too high, so such a compound's gap is typically 0.6 to 1.1 eV too narrow, and can close."], "caution": "The crystal's structure or ground state is in some doubt; see the notes after the results.", "values": {"electron_frohlich_coupling": null, "electron_polaron_binding_meV": null, "electron_polaron_mass_m_e": null, "hole_frohlich_coupling": 2.42, "hole_polaron_binding_meV": 63, "hole_polaron_mass_m_e": 2.2, "mean_longitudinal_polar_phonon_meV": 25}, "structure": {"cell": {"a": 7.76, "b": 7.584, "c": 10.919, "beta": 104.66}, "sites": [["La", "4e", 0.0295, 0.1251, 0.3249], ["La", "4e", 0.4404, 0.2021, 0.139], ["Cu", "4e", 0.1776, 0.6163, 0.4959], ["S", "4e", 0.0539, 0.2123, 0.5867], ["S", "4e", 0.2527, 0.605, 0.707], ["S", "4e", 0.2903, 0.0675, 0.875], ["S", "4e", 0.3897, 0.5548, 0.0259]], "relaxed_in": "r²SCAN", "starting_structure": "a measured one from the Crystallography Open Database"}, "ground_state": {"method": "r²SCAN", "program": "dft", "energy_above_hull_meV_per_atom": 1, "magnetic_order": "none"}, "notes_on_the_results": {"notes": ["ε∞ is 7.61 and ε₀ is 22.6, and 1/ε∞ − 1/ε₀, as a mean over directions, is 0.0865. The longitudinal polar modes that screen most lie between 9 and 37 meV. One mean stands for them only roughly.", "Electrons, at a point near k = (0.39, 0, −0.33): the conductivity mass is 2.3, and α uses ⟨√m⟩² = 1.9. Summed over the polar modes, α is 2.92, and with a mean phonon of 25 meV the length √(ħ/2mω) is 9.0 Å. The polaron is bound by 75.8 meV, and its mass is 4.8. With the band's anisotropy, the coupling adds to the polaron's mass, to first order, as α = 3.54 would in a round band. By direction and band, the masses run from about 1.1 to 17 or more, so one mass stands for them only roughly. The band is no ellipsoid, and by a rough estimate its warping could change the polaron's mass by over a fifth. None of these numbers for the electrons counts as a value, since in some directions their band turns back short of the energy at which its mass is fitted, so that the fitted masses jump from one direction to the next.", "Holes, at a point near k = (0.25, 0, −0.11): the conductivity mass is 1.3, and α uses ⟨√m⟩² = 1.3. Summed over the polar modes, α is 2.42, and with a mean phonon of 25 meV the length √(ħ/2mω) is 10.7 Å. The polaron is bound by 62.8 meV, and its mass is 2.2. With the band's anisotropy, the coupling adds to the polaron's mass, to first order, as α = 2.75 would in a round band. By direction and band, the masses run from about 0.74 to 4.3 or more, so one mass stands for them only roughly.", "Each band within 0.12 eV of an edge is calculated out to 0.4 Å⁻¹ from it, and interpolated smoothly between the calculated directions. The conductivity mass is from the carriers' mean squared speed in those bands, by Boltzmann's weights. Their kT is set to two fifths of the phonons' energy, so that a parabolic band's current would be carried at that energy.", "For the coupling and the range of masses, a band is taken as a parabola in each direction, which understates α and the polaron's mass where it flattens further out. Where it doesn't reach the phonons' energy, the parabola is fitted where it comes nearest to that, and is rough. In the coupling, a split-off band counts by its Boltzmann factor at 300 K, or is left out if it's over 0.04 eV away and flat in some direction. A polaron's mass is the conductivity mass times the factor that Feynman's whole solution gives for the ellipsoid that best fits its band.", "The remaining notes are on the crystal's structure and ground state.", "Learned potentials relaxed some other structures of this formula and put them higher, and DFT didn't calculate them, so one may still be lower."]}, "run_times": {"this_property": ["r²SCAN DFPT Γ-point phonons, permittivity and Born charges with their ground state (28 atoms, 24 k-points, further k-points of its own for the field's response): 87 s on 16 vCPUs (AMD EPYC).", "r²SCAN single point with band energies, 2 runs (28 atoms, 18 k-points, bands at 197 k-points): 60 s to 1.8 min each on 16 vCPUs (Intel Xeon).", "r²SCAN single point with band energies, 2 runs (28 atoms, 18 k-points, bands at 1 k-point): 32 to 33 s each on 4 vCPUs (Intel Xeon).", "Together these used 72 vCPU-minutes."]}}